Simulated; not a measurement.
{"series": "The ions of Si(NH2)₄₋ₙ(OMe)ₙ, in the gas", "what_changes": "the number of NH2 ligands that OMe replaces, n", "about": "These values are gathered from the members' own records, and the series may have further members that aren't given here. A pair of members is compared in the methods that have both. The methods disagree on it if two put it in opposite orders, each by more than any stated margin, and it's otherwise too close to tell if one is within that margin. Signs are counted likewise. A percentage is null where the mean size is within the margin. Agreement between methods doesn't show that they're right.", "quantities": [{"quantity": "the vertical ionisation energy, in eV", "methods_and_checks": ["Single points in PySCF, in a triple-zeta basis with diffuse functions (quadruple zeta for CCSD(T)), on ωB97X-D3(BJ) structures, with a shared spin–orbit shift and, unless the value is vertical, zero-point energy. A member may never have been made. The check that follows covers only the members that are marked as within it. On 58 measured vertical ionisation energies of main-group molecules (all closed-shell, and mostly halides, hydrides and organics), ωB97M-V is off by a mean of 0.14 eV (1.3%), which passes the limit of 3% that was set beforehand, as do its trends."], "members": [{"member": "Si(NH2)4", "ωB97M-V": 9.16, "PBE0-D3(BJ)": 8.71, "r²SCAN-D4": 8.37, "B2GP-PLYP-D3(BJ)": 9.03, "CCSD(T)": 9.32}, {"member": "Si(NH2)(OMe)3", "ωB97M-V": 9.87, "PBE0-D3(BJ)": 9.47, "r²SCAN-D4": 9.08, "B2GP-PLYP-D3(BJ)": 9.88, "CCSD(T)": 9.95}, {"member": "Si(OMe)4", "ωB97M-V": 10.44, "PBE0-D3(BJ)": 9.88, "r²SCAN-D4": 9.4, "B2GP-PLYP-D3(BJ)": 10.26, "CCSD(T)": 10.69}], "agreement": {"margin": 0.05, "all methods": {"on_each_member's_sign": {"agree": 3, "disagree": 0}, "on_each_pair's_order": {"agree": 3, "disagree": 0}}, "PBE0-D3(BJ) against ωB97M-V": {"on_each_member's_sign": {"agree": 3, "disagree": 0}, "on_each_pair's_order": {"agree": 3, "disagree": 0}, "mean_difference": -0.47, "mean_absolute_difference_as_percent_of_the_mean_size": 4.8, "mean_absolute_difference_in_changes_between_members_as_percent_of_their_mean_size": 12.5}, "r²SCAN-D4 against ωB97M-V": {"on_each_member's_sign": {"agree": 3, "disagree": 0}, "on_each_pair's_order": {"agree": 3, "disagree": 0}, "mean_difference": -0.873, "mean_absolute_difference_as_percent_of_the_mean_size": 8.9, "mean_absolute_difference_in_changes_between_members_as_percent_of_their_mean_size": 19.5}, "B2GP-PLYP-D3(BJ) against ωB97M-V": {"on_each_member's_sign": {"agree": 3, "disagree": 0}, "on_each_pair's_order": {"agree": 3, "disagree": 0}, "mean_difference": -0.1, "mean_absolute_difference_as_percent_of_the_mean_size": 1.1, "mean_absolute_difference_in_changes_between_members_as_percent_of_their_mean_size": 14.8}, "CCSD(T) against ωB97M-V": {"on_each_member's_sign": {"agree": 3, "disagree": 0}, "on_each_pair's_order": {"agree": 3, "disagree": 0}, "mean_difference": 0.163, "mean_absolute_difference_as_percent_of_the_mean_size": 1.7, "mean_absolute_difference_in_changes_between_members_as_percent_of_their_mean_size": 13.3}}}, {"quantity": "the adiabatic ionisation energy, in eV", "methods_and_checks": ["Single points in PySCF, in a triple-zeta basis with diffuse functions (quadruple zeta for CCSD(T)), on ωB97X-D3(BJ) structures, with a shared spin–orbit shift and, unless the value is vertical, zero-point energy. A member may never have been made. Each ion has the lowest form that any start reached. Other isomers weren't searched for, and may lie lower. The check that follows covers only the members that are marked as within it. On 34 measured adiabatic ionisation energies of main-group molecules (mostly small hydrides, halides and alkyls, and none of Ga, In, Sn or Zn), ωB97M-V is off by a mean of 0.16 eV (1.6%), which passes the limit of 3% that was set beforehand, as do its trends."], "members": [{"member": "Si(NH2)4", "ωB97M-V": 8.48, "PBE0-D3(BJ)": 8.21, "r²SCAN-D4": 8.04, "B2GP-PLYP-D3(BJ)": 8.43, "CCSD(T)": 8.61}, {"member": "Si(NH2)(OMe)3", "ωB97M-V": 9.01, "PBE0-D3(BJ)": 8.81, "r²SCAN-D4": 8.62, "B2GP-PLYP-D3(BJ)": 8.94, "CCSD(T)": 9.05}, {"member": "Si(OMe)4", "ωB97M-V": 9.63, "PBE0-D3(BJ)": 9.3, "r²SCAN-D4": 9.02, "B2GP-PLYP-D3(BJ)": 9.6, "CCSD(T)": 9.82}], "agreement": {"margin": 0.05, "all methods": {"on_each_member's_sign": {"agree": 3, "disagree": 0}, "on_each_pair's_order": {"agree": 3, "disagree": 0}}, "PBE0-D3(BJ) against ωB97M-V": {"on_each_member's_sign": {"agree": 3, "disagree": 0}, "on_each_pair's_order": {"agree": 3, "disagree": 0}, "mean_difference": -0.267, "mean_absolute_difference_as_percent_of_the_mean_size": 2.9, "mean_absolute_difference_in_changes_between_members_as_percent_of_their_mean_size": 11.3}, "r²SCAN-D4 against ωB97M-V": {"on_each_member's_sign": {"agree": 3, "disagree": 0}, "on_each_pair's_order": {"agree": 3, "disagree": 0}, "mean_difference": -0.48, "mean_absolute_difference_as_percent_of_the_mean_size": 5.3, "mean_absolute_difference_in_changes_between_members_as_percent_of_their_mean_size": 19.1}, "B2GP-PLYP-D3(BJ) against ωB97M-V": {"on_each_member's_sign": {"agree": 3, "disagree": 0}, "on_each_pair's_order": {"agree": 3, "disagree": 0}, "mean_difference": -0.05, "mean_absolute_difference_as_percent_of_the_mean_size": 0.6, "mean_absolute_difference_in_changes_between_members_as_percent_of_their_mean_size": 3.5}, "CCSD(T) against ωB97M-V": {"on_each_member's_sign": {"agree": 3, "disagree": 0}, "on_each_pair's_order": {"agree": 3, "disagree": 0}, "mean_difference": 0.12, "mean_absolute_difference_as_percent_of_the_mean_size": 1.3, "mean_absolute_difference_in_changes_between_members_as_percent_of_their_mean_size": 13.0}}}, {"quantity": "the peak of the total cross section for ionisation by electrons, in Å²", "methods_and_checks": ["The binary-encounter-Bethe (BEB) model, on PySCF's Hartree–Fock orbitals with its threshold moved to DFT's ionisation energy, or on G₀W₀'s levels from ωB97X-D3(BJ). Both have core potentials beyond Ne. On 13 measured peak cross sections of main-group molecules (etchants, CO2 and halides of Si, Ga, Ge and Sn), BEB on Hartree–Fock's levels is off by a mean of 1.54 Å² (20.6%), and it misses the limits that were set beforehand (20% in values, 50% in their differences, and 85% of those with the right sign). On those 13, BEB on G₀W₀'s levels is off by 22.7%, and misses the limits too. On 7 more (alcohols, oxides of nitrogen and C2H2), which are too few to judge, the two are off by 12.5% and 20.6%, or 16.1% and 19.5% with a rough value for SiMe4."], "members": [{"member": "Si(NH2)4", "BEB on Hartree–Fock's levels": 13.3, "BEB on G₀W₀'s levels": 14.5}, {"member": "Si(NH2)(OMe)3", "BEB on Hartree–Fock's levels": 17.4, "BEB on G₀W₀'s levels": 19.8}, {"member": "Si(OMe)4", "BEB on Hartree–Fock's levels": 19.1, "BEB on G₀W₀'s levels": 21.5}], "agreement": {"BEB on G₀W₀'s levels against BEB on Hartree–Fock's levels": {"on_each_member's_sign": {"agree": 3, "disagree": 0}, "on_each_pair's_order": {"agree": 3, "disagree": 0}, "mean_difference": 2.0, "mean_absolute_difference_as_percent_of_the_mean_size": 12.0, "mean_absolute_difference_in_changes_between_members_as_percent_of_their_mean_size": 20.7}}}, {"quantity": "the mean static electronic polarisability, in Å³", "methods_and_checks": ["ωB97M-V without its VV10 term, in PySCF, with all electrons in x2c-TZVPPall and diffuse functions. The polarisability is the electronic part alone, from the dipole in small static fields. The check that follows covers only the members that are marked as within it. On 16 measured polarisabilities (of hydrides, halides, three metallocenes and OsO4), ωB97M-V is off by a mean of 0.31 Å³ (3.6%), which passes the limit of 6% that was set beforehand, as do its trends."], "members": [{"member": "Si(NH2)4", "ωB97M-V": 9.05}, {"member": "Si(NH2)(OMe)3", "ωB97M-V": 12.1}, {"member": "Si(OMe)4", "ωB97M-V": 13.1}]}]}